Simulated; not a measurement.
{"material": "amorphous Si₉₁B₉ oxynitride with 85% N", "nominal_atomic_percent": {"B": 3.79, "N": 49.16, "O": 8.68, "Si": 38.37}, "how_its_cells_were_made": "The learned potential PET-MAD-S 1.6 cooled 6 melts of about 100 atoms (starting temperature 4000 to 4300 K) at 110 to 120 K/ps, with its pressure corrected to DFT's, to 45% of their starting temperature, and then to 300 K in a few ps. VASP, in r²SCAN+rVV10 without spin, then relaxed each glass's atoms and volume at 0 K. Springs kept the hot anions from pairing. So fast a quench leaves more disorder than a real glass has, and the composition may really crystallise or unmix.", "cell": "Number 1 of 6. One cell's values scatter about the glass's.", "atoms_in_the_cell": {"B": 4, "N": 50, "O": 9, "Si": 39}, "structure": {"method": "A learned potential's quench, last relaxed in r²SCAN+rVV10 by our DFT code.", "cubic_cell_side_angstrom": 10.504, "positions_angstrom": {"B": [[9.34, 5.29, 1.67], [8.87, 7.58, 8.7], [4.25, 0.42, 4.64], [7.95, 4.16, 10.5]], "N": [[4.79, 1.7, 4.18], [2.34, 6.49, 2.04], [5.76, 1.17, 9.39], [7.58, 1.09, 3.5], [10.15, 4.12, 8.16], [6.12, 1.0, 1.6], [8.26, 0.04, 9.74], [9.92, 10.03, 7.71], [3.97, 4.4, 3.26], [6.46, 7.92, 0.29], [3.53, 7.88, 5.6], [6.29, 8.01, 5.87], [9.6, 1.89, 1.81], [1.85, 5.71, 7.13], [1.02, 6.53, 10.0], [9.92, 10.06, 3.62], [1.29, 2.05, 6.95], [1.29, 3.87, 2.52], [6.7, 5.62, 2.5], [5.75, 4.4, 4.91], [2.24, 3.58, 8.68], [0.79, 3.93, 5.33], [7.9, 10.15, 5.72], [3.52, 7.78, 10.37], [0.05, 1.75, 9.66], [8.33, 9.72, 1.57], [8.12, 7.96, 3.62], [0.16, 8.05, 1.94], [5.23, 9.09, 8.47], [3.18, 4.91, 0.44], [3.7, 0.12, 10.41], [1.96, 9.07, 3.72], [8.17, 1.87, 7.77], [7.9, 2.74, 10.24], [1.14, 1.54, 3.99], [3.12, 0.27, 5.52], [0.8, 9.57, 10.15], [9.32, 4.37, 0.58], [1.28, 6.41, 4.4], [9.59, 1.43, 5.6], [7.18, 4.63, 7.54], [3.41, 3.13, 6.0], [5.46, 6.66, 8.46], [9.11, 8.04, 10.02], [9.98, 7.05, 7.94], [6.96, 5.15, 10.25], [1.6, 0.72, 1.77], [1.37, 8.46, 6.45], [9.57, 5.27, 3.1], [5.06, 9.85, 4.07]], "O": [[3.59, 0.93, 7.92], [7.77, 5.95, 5.03], [8.46, 3.66, 5.78], [9.34, 8.07, 5.78], [7.73, 8.0, 8.05], [4.02, 2.63, 0.4], [4.99, 7.0, 3.67], [4.84, 4.07, 8.85], [8.59, 6.48, 1.42]], "Si": [[2.74, 4.78, 2.11], [2.59, 6.52, 0.31], [6.98, 6.37, 0.95], [2.93, 1.57, 6.62], [1.05, 10.45, 3.29], [1.46, 7.52, 3.03], [8.11, 6.23, 3.45], [0.81, 2.2, 2.44], [2.03, 4.02, 6.68], [2.1, 10.43, 0.38], [8.59, 3.57, 7.43], [5.0, 7.83, 9.71], [7.4, 1.44, 9.24], [6.08, 5.12, 8.75], [0.56, 5.83, 8.41], [4.57, 0.07, 8.86], [4.98, 8.19, 4.76], [9.26, 8.82, 2.67], [2.47, 9.2, 5.39], [0.49, 2.25, 5.39], [10.03, 0.03, 9.36], [8.04, 0.89, 1.87], [4.41, 3.33, 4.6], [6.16, 7.94, 7.56], [0.76, 2.79, 8.5], [3.55, 3.77, 9.78], [5.92, 0.73, 3.31], [2.05, 6.92, 5.92], [9.53, 2.66, 0.32], [5.35, 5.42, 3.53], [7.17, 4.66, 5.79], [7.83, 9.05, 0.11], [10.31, 8.47, 6.99], [4.95, 1.32, 0.4], [7.87, 8.47, 5.29], [0.55, 4.88, 3.92], [0.2, 7.94, 0.16], [8.77, 0.48, 4.5], [8.82, 0.57, 6.85]]}}, "density": {"method": "The volume that VASP's r²SCAN+rVV10 gave after the learned potential's quench.", "known_error": "It was 4% from the measured density (root mean square) in 45 oxide glasses and dense films.", "g_per_cm3": 2.84}, "thermal_conductivity": {"method": "Calculated by the harmonic theory of Allen and Feldman, in r²SCAN+rVV10 without spin, by our plane-wave PAW DFT code. That relaxed the cell's atoms again at its volume, to 0.003 eV/Å, and found its force constants by perturbation theory, at 500 eV and Γ. They were interpolated to 4×4×4 wavevectors, with the long-ranged forces of the Born charges. A mode's diffusivity sums its couplings to the others by the heat flux, and we gave that sum's delta function a Gaussian's standard deviation of 1.8 meV, which is four spacings of the lower half of the modes. The modes have Bose–Einstein statistics, and the structure is frozen at every temperature. Anharmonicity, the long free paths of sound waves, any electrons' heat and a film's interfaces are left out.", "known_error": "It usually reads low, and it failed its check on films. For about 55 bulk oxide glasses at room temperature, it gave a median 0.8 of the measured value, and 0.65 to 1.1 for eight in ten. About a quarter of those were measured as diffusivities, which we multiplied by our own heat capacities. For 19 oxide and nitride films the median was 0.8 too, but that range was 0.5 to 1.6, and it predicted the changes between one laboratory's films no better than assuming none. In–Zn and In–Ga–Zn oxides read 0.45 to 0.75, and no oxide of Hf or Zr could be checked. Other temperatures are nearly unchecked, and the cold values can be much lower still, as Si₃N₄'s was at 100 K.", "cautions": ["Some of these results are doubtful; see the notes after them."], "at_300_k_w_per_m_k": 1.38, "along_x_y_and_z_at_300_k_w_per_m_k": [1.27, 1.47, 1.4], "by_temperature_w_per_m_k": {"100 K": 0.503, "150 K": 0.817, "200 K": 1.06, "250 K": 1.24, "300 K": 1.38, "400 K": 1.57, "500 K": 1.68, "600 K": 1.75}, "notes_on_the_results": {"cautions": ["In this cell, halving or doubling the Gaussian changes the value at 100 K by 15%."]}}, "dielectric_response": {"method": "Perturbation theory in r²SCAN+rVV10 by our DFT code, on a shifted 2×2×2 mesh, with the ions' part from the harmonic modes at Γ. One soft mode can dominate that part in a cell.", "known_error": "These weren't themselves checked against measurements. In 356 oxide cells both constants were a median 2% above those of a method in VASP, whose static constant erred by about 25% against measured oxides. That one was 1.6 to 1.8 times too high for five of nine films with much La or Zr, and only 0.4 to 0.6 of the four highest measured constants, those of Nb₂O₅, SrTa₂O₆, LaLuO₃ and a bismuth borate.", "electronic_dielectric_constant": 3.78, "static_dielectric_constant": 7.63, "mean_born_charges_e": {"B": 1.99, "N": -2.36, "O": -2.0, "Si": 3.29}}, "run_times": ["r²SCAN+rVV10 relaxation, perturbation theory with a field and Allen–Feldman sums in our DFT code (102 atoms): 390 s on 16 vCPUs (AMD EPYC)."]}